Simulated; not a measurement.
{"formula": "TaNi2Se6", "space_group": "C2/m", "property": "band gap", "method": {"name": "HSE06, without phonons or spin–orbit coupling", "program": "dft", "known_error": "In our tests HSE06 left no gap in two magnets that are measured to have one of about 1 eV or more."}, "notes": ["The calculation keeps the crystal's symmetry, so it could miss a gap that needs orbitals or charges to order, or atoms to pair.", "Spin–orbit coupling, which is left out, can open a gap in a partly filled 4d or 5d shell.", "An atomic sphere holds only a third to three quarters of a 4d or 5d ion's spin.", "The remaining notes are on the crystal's structure and ground state.", "Without a U, r²SCAN+rVV10 can turn an insulating sulfide or selenide with moments into a metal, as r²SCAN did GaV₄S₈ in our tests, though most such metals had no gap in HSE06 either.", "r²SCAN+rVV10 can give a metal moments that are too large, or that the real one lacks, and can choose the wrong order."], "caution": "The crystal's structure or ground state is in some doubt; see the notes after the results.", "structure": {"cell": {"a": 13.384, "b": 3.522, "c": 8.146, "beta": 106.21}, "sites": [["Ni", "4i", 0.3335, 0, 0.6718], ["Ta", "2a", 0, 0, 0], ["Se", "4i", 0.1563, 0, 0.5199], ["Se", "4i", 0.1967, 0, 0.1396], ["Se", "4i", 0.4766, 0, 0.218]], "relaxed_in": "r²SCAN+rVV10", "starting_structure": "a calculated one from the Alexandria database"}, "values": {"band_gap_eV": 0.0, "sizes_of_the_largest_moments_within_atomic_spheres_μB": {"Ni": 0.81, "Ta": 0.23, "Se": 0.15}}, "ground_state": {"method": "r²SCAN+rVV10", "program": "dft", "energy_above_hull_meV_per_atom": 79, "band_gap_eV": 0.0, "band_gap_with_spin_orbit_eV": 0.0, "magnetic_order": "ferromagnetic", "kind_of_order_is_decided_in_this_method": false}, "notes_on_the_results": {"notes": ["Neither spin has a gap at the Fermi level in HSE06.", "The remaining notes are on the crystal's structure and ground state.", "The magnetic order is undecided, since the lowest states are too close to rank with confidence."]}, "run_times": {"this_property": ["HSE06 single point with band energies, 2 runs (9 atoms, 96 k-points, bands at 13 k-points, spin-polarised): 1.9 to 2.1 min each on 16 vCPUs (AMD EPYC).", "PBEsol+U single point, 6 runs (9 atoms, 16 k-points, spin-polarised): 8 to 18 s each on 4 vCPUs (AMD EPYC), summing to 76 s.", "PBEsol+U search for the lowest filling of the orbitals (9 atoms, 16 k-points, spin-polarised, light settings): 33 s on 4 vCPUs (AMD EPYC).", "PBEsol+U single point (9 atoms, 16 k-points, spin-polarised): 20 s on 4 vCPUs (AMD EPYC).", "Together these used 73 vCPU-minutes."]}}